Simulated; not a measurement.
{"formula": "TaMoO4", "space_group": "I4_1md", "property": "electronic permittivity and Born charges", "method": {"name": "HSE06 perturbation theory, with the ions held, on the structure from r²SCAN+U (U = 2.7 eV on Mo), in its magnetic order", "program": "dft", "known_error": "In our tests of HSE06 on 15 magnetic insulators, beside four in which it gave no value or didn't finish, the electronic permittivity was typically 6% from the measured one, and no crystal's mean error was much over 10%, except in two compounds of Eu, whose values were 20 and 51% too high, but no tested crystal had a moment on a 4d or 5d metal."}, "notes": ["The indices and the reflectance, at normal incidence, hold well below the gap and above the vibrations, and the polarisability is by Clausius and Mossotti's relation. A single permittivity is a mean over directions, and the single index and the reflectance follow from the mean electronic permittivity. The principal indices are listed lowest first, and the birefringence is their spread.", "Tensors have x along a and y in the plane of a and b, and a Born tensor is that of the atom at its site's listed position, with a row for each direction of the field. An element's sites are numbered in the structure's order.", "The structure's stability wasn't tested in HSE06.", "The values leave out spin–orbit coupling.", "The remaining notes are on the crystal's structure and ground state.", "The gap in r²SCAN+U may be too narrow, but a U on Mo or W can also open a gap in a crystal that is really a metal.", "r²SCAN+U can choose the wrong magnetic order, or give one to a crystal that really has none.", "A U can give moments to a compound with one d electron that really has none, as it does the metal SrVO₃, and VO₂, whose ions really pair."], "caution": "Some of these results are doubtful; see the notes after them.", "structure": {"cell": {"a": 6.888, "c": 5.902}, "sites": [["Ta", "4a", 0, 0, 0], ["Mo", "4a", 0, 0, 0.4732], ["O", "8b", 0, 0.2853, 0.47], ["O", "8b", 0, 0.2933, 0.9969]], "relaxed_in": "r²SCAN+U (U = 2.7 eV on Mo)", "starting_structure": "a guess, made by putting other elements into another crystal's structure, and relaxing or resizing it with learned potentials"}, "values": {"electronic_permittivity": 8.24, "refractive_index": 2.87, "principal_refractive_indices": [2.731, 2.731, 3.133], "birefringence": 0.402, "reflectance_below_the_gap": 0.234, "electronic_polarisability_Å3_per_formula_unit": 11.8, "electronic_permittivity_tensor": [[7.46, 0, 0], [0, 7.46, 0], [0, 0, 9.81]], "born_charges_e": [{"site": "Ta", "mean": 7.64, "tensor": [[6.92, 0, 0], [0, 7.4, 0], [0, 0, 8.59]]}, {"site": "Mo", "mean": 3.46, "tensor": [[2.29, 0, 0], [0, 7.51, 0], [0, 0, 0.58]]}, {"site": "O1", "mean": -2.43, "tensor": [[-1.12, 0, 0], [0, -5.08, 0.62], [0, -1.12, -1.11]]}, {"site": "O2", "mean": -3.11, "tensor": [[-1.34, 0, 0], [0, -4.52, -0.42], [0, 0.74, -3.47]]}]}, "ground_state": {"method": "r²SCAN+U", "program": "dft", "energy_above_hull_meV_per_atom": 205, "magnetic_order": "ferromagnetic"}, "notes_on_the_results": {"notes": ["Where the gap without exact exchange is narrow or closed, as it is here, HSE06's electronic permittivity can be far off.", "The remaining notes are on the crystal's structure and ground state.", "The crystal lies 205 meV per atom above another structure of this formula, one from our own calculations in space group P-42_1m.", "The gap depends on the magnetic order: on the k-points of the final runs in r²SCAN+U, an order with opposed spins at +5.3 meV per Mo has a gap about 0.4 eV wider than the given order's."]}, "run_times": {"this_property": ["HSE06 single point (12 atoms, 4×4×4 k-mesh, spin-polarised): 80 s on 16 vCPUs (AMD EPYC).", "HSE06 DFPT permittivity and Born charges with their ground state (12 atoms, 4×4×4 k-mesh, further k-points of its own for the field's response, spin-polarised): 5.2 min on 32 vCPUs (Intel Xeon).", "Together these used 3.2 vCPU-hours."]}}